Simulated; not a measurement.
{"series": "Core levels of the products of the adsorption of AcOH on Si₀.₅Ge₀.₅(100)", "what_changes": "how the surface is ended", "about": "These values are gathered from the members' own records, and the series may have further members that aren't given here. A pair of members is compared in the methods that have both. The methods disagree on it if two put it in opposite orders, each by more than any stated margin, and it's otherwise too close to tell if one is within that margin. Signs are counted likewise. A percentage is null where the mean size is within the margin. Agreement between methods doesn't show that they're right.", "quantities": [{"quantity": "O 1s binding energy from the clean face's vacuum level, in eV", "methods_and_checks": ["Plane-wave PAW DFT in VASP 6.6.1, as the difference of total energies with and without a core hole, corrected on a surface for the hole's periodic images. Each functional takes the same structure, which r²SCAN+rVV10 in our DFT code relaxed, mostly from a learned potential's proposal. Each element's binding energies are tied to one measured line, so the functionals' agreement on their size shows little, and it's their changes between members that test them. The runs have a frozen core, and on our test molecules r²SCAN's 2p shifts of Al, Si, P and S were on average 6 to 7% larger than all-electron PySCF's, by up to 0.6 eV, and some metals' were off by as large a share or more. A small shift whose initial- and final-state parts nearly cancel can be off by a larger one. A member with unlike atoms of an element gives the sort that its note names. Unless the quantity names an element, that atom can be of another element from one member to the next, as the one that binds comes first. Outside metals each face has its own zero, its vacuum level, so a change of binding energy between faces includes that of their potentials, and spectra wouldn't show it as it stands. Members can differ in their site and coverage, and their own records have the known errors."], "members": [{"member": "Si₀.₅Ge₀.₅(100)-(2×1), with one H on each dimer atom", "note": "1s of O in C2H5O2, bonded to C, and to Si of the surface", "r²SCAN": 536.41, "HSE06": 536.36, "PBEsol": 536.46}, {"member": "Si₀.₅Ge₀.₅(100), with OH on each dimer's Si and H on its Ge, on alternate sides of the row", "note": "1s of O in C2H4O2, bonded to C, and to Si of the surface", "r²SCAN": 536.28, "HSE06": 536.23, "PBEsol": 536.33}], "agreement": {"margin": 0.1, "all methods": {"on_each_member's_sign": {"agree": 2, "disagree": 0}, "on_each_pair's_order": {"agree": 1, "disagree": 0}}, "HSE06 against r²SCAN": {"on_each_member's_sign": {"agree": 2, "disagree": 0}, "on_each_pair's_order": {"agree": 1, "disagree": 0}, "mean_difference": -0.05, "mean_absolute_difference_as_percent_of_the_mean_size": 0.0, "mean_absolute_difference_in_changes_between_members_as_percent_of_their_mean_size": 0.0}, "PBEsol against r²SCAN": {"on_each_member's_sign": {"agree": 2, "disagree": 0}, "on_each_pair's_order": {"agree": 1, "disagree": 0}, "mean_difference": 0.05, "mean_absolute_difference_as_percent_of_the_mean_size": 0.0, "mean_absolute_difference_in_changes_between_members_as_percent_of_their_mean_size": 0.0}}}, {"quantity": "shift from free AcOH's O bonded to C, in eV", "methods_and_checks": ["Plane-wave PAW DFT in VASP 6.6.1, as the difference of total energies with and without a core hole, corrected on a surface for the hole's periodic images. Each functional takes the same structure, which r²SCAN+rVV10 in our DFT code relaxed, mostly from a learned potential's proposal. Each element's binding energies are tied to one measured line, so the functionals' agreement on their size shows little, and it's their changes between members that test them. The runs have a frozen core, and on our test molecules r²SCAN's 2p shifts of Al, Si, P and S were on average 6 to 7% larger than all-electron PySCF's, by up to 0.6 eV, and some metals' were off by as large a share or more. A small shift whose initial- and final-state parts nearly cancel can be off by a larger one. A member with unlike atoms of an element gives the sort that its note names. Unless the quantity names an element, that atom can be of another element from one member to the next, as the one that binds comes first. Outside metals each face has its own zero, its vacuum level, so a change of binding energy between faces includes that of their potentials, and spectra wouldn't show it as it stands. Members can differ in their site and coverage, and their own records have the known errors."], "members": [{"member": "Si₀.₅Ge₀.₅(100)-(2×1), with one H on each dimer atom", "note": "1s of O in C2H5O2, bonded to C, and to Si of the surface; counted from free AcOH's O bonded to C", "HSE06": -1.84, "PBEsol": -1.8}, {"member": "Si₀.₅Ge₀.₅(100), with OH on each dimer's Si and H on its Ge, on alternate sides of the row", "note": "1s of O in C2H4O2, bonded to C, and to Si of the surface; counted from free AcOH's O bonded to C", "HSE06": -1.96, "PBEsol": -1.93}]}, {"quantity": "C 1s binding energy from the clean face's vacuum level, in eV", "methods_and_checks": ["Plane-wave PAW DFT in VASP 6.6.1, as the difference of total energies with and without a core hole, corrected on a surface for the hole's periodic images. Each functional takes the same structure, which r²SCAN+rVV10 in our DFT code relaxed, mostly from a learned potential's proposal. Each element's binding energies are tied to one measured line, so the functionals' agreement on their size shows little, and it's their changes between members that test them. The runs have a frozen core, and on our test molecules r²SCAN's 2p shifts of Al, Si, P and S were on average 6 to 7% larger than all-electron PySCF's, by up to 0.6 eV, and some metals' were off by as large a share or more. A small shift whose initial- and final-state parts nearly cancel can be off by a larger one. A member with unlike atoms of an element gives the sort that its note names. Unless the quantity names an element, that atom can be of another element from one member to the next, as the one that binds comes first. Outside metals each face has its own zero, its vacuum level, so a change of binding energy between faces includes that of their potentials, and spectra wouldn't show it as it stands. Members can differ in their site and coverage, and their own records have the known errors."], "members": [{"member": "Si₀.₅Ge₀.₅(100)-(2×1), with one H on each dimer atom", "note": "1s of C in C2H5O2, bonded to H, 2 O and C", "r²SCAN": 292.58, "HSE06": 292.65, "PBEsol": 292.49}, {"member": "Si₀.₅Ge₀.₅(100), with OH on each dimer's Si and H on its Ge, on alternate sides of the row", "note": "1s of C in C2H4O2, bonded to 2 O and C, and to Ge of the surface", "r²SCAN": 291.77, "HSE06": 291.88, "PBEsol": 291.8}], "agreement": {"margin": 0.1, "all methods": {"on_each_member's_sign": {"agree": 2, "disagree": 0}, "on_each_pair's_order": {"agree": 1, "disagree": 0}}, "HSE06 against r²SCAN": {"on_each_member's_sign": {"agree": 2, "disagree": 0}, "on_each_pair's_order": {"agree": 1, "disagree": 0}, "mean_difference": 0.09, "mean_absolute_difference_as_percent_of_the_mean_size": 0.0, "mean_absolute_difference_in_changes_between_members_as_percent_of_their_mean_size": 4.9}, "PBEsol against r²SCAN": {"on_each_member's_sign": {"agree": 2, "disagree": 0}, "on_each_pair's_order": {"agree": 1, "disagree": 0}, "mean_difference": -0.03, "mean_absolute_difference_as_percent_of_the_mean_size": 0.0, "mean_absolute_difference_in_changes_between_members_as_percent_of_their_mean_size": 14.8}}}, {"quantity": "shift from free AcOH's C bonded to 2 O and C, in eV", "methods_and_checks": ["Plane-wave PAW DFT in VASP 6.6.1, as the difference of total energies with and without a core hole, corrected on a surface for the hole's periodic images. Each functional takes the same structure, which r²SCAN+rVV10 in our DFT code relaxed, mostly from a learned potential's proposal. Each element's binding energies are tied to one measured line, so the functionals' agreement on their size shows little, and it's their changes between members that test them. The runs have a frozen core, and on our test molecules r²SCAN's 2p shifts of Al, Si, P and S were on average 6 to 7% larger than all-electron PySCF's, by up to 0.6 eV, and some metals' were off by as large a share or more. A small shift whose initial- and final-state parts nearly cancel can be off by a larger one. A member with unlike atoms of an element gives the sort that its note names. Unless the quantity names an element, that atom can be of another element from one member to the next, as the one that binds comes first. Outside metals each face has its own zero, its vacuum level, so a change of binding energy between faces includes that of their potentials, and spectra wouldn't show it as it stands. Members can differ in their site and coverage, and their own records have the known errors."], "members": [{"member": "Si₀.₅Ge₀.₅(100)-(2×1), with one H on each dimer atom", "note": "1s of C in C2H5O2, bonded to H, 2 O and C; counted from free AcOH's C bonded to 2 O and C", "r²SCAN": -2.68, "HSE06": -2.83, "PBEsol": -2.67}, {"member": "Si₀.₅Ge₀.₅(100), with OH on each dimer's Si and H on its Ge, on alternate sides of the row", "note": "1s of C in C2H4O2, bonded to 2 O and C, and to Ge of the surface; counted from free AcOH's C bonded to 2 O and C", "r²SCAN": -3.49, "HSE06": -3.59, "PBEsol": -3.37}], "agreement": {"margin": 0.1, "all methods": {"on_each_member's_sign": {"agree": 2, "disagree": 0}, "on_each_pair's_order": {"agree": 1, "disagree": 0}}, "HSE06 against r²SCAN": {"on_each_member's_sign": {"agree": 2, "disagree": 0}, "on_each_pair's_order": {"agree": 1, "disagree": 0}, "mean_difference": -0.125, "mean_absolute_difference_as_percent_of_the_mean_size": 4.1, "mean_absolute_difference_in_changes_between_members_as_percent_of_their_mean_size": 6.2}, "PBEsol against r²SCAN": {"on_each_member's_sign": {"agree": 2, "disagree": 0}, "on_each_pair's_order": {"agree": 1, "disagree": 0}, "mean_difference": 0.065, "mean_absolute_difference_as_percent_of_the_mean_size": 2.1, "mean_absolute_difference_in_changes_between_members_as_percent_of_their_mean_size": 13.6}}}, {"quantity": "shift from free AcOH's O bonded to H and C, in eV", "methods_and_checks": ["Plane-wave PAW DFT in VASP 6.6.1, as the difference of total energies with and without a core hole, corrected on a surface for the hole's periodic images. Each functional takes the same structure, which r²SCAN+rVV10 in our DFT code relaxed, mostly from a learned potential's proposal. Each element's binding energies are tied to one measured line, so the functionals' agreement on their size shows little, and it's their changes between members that test them. The runs have a frozen core, and on our test molecules r²SCAN's 2p shifts of Al, Si, P and S were on average 6 to 7% larger than all-electron PySCF's, by up to 0.6 eV, and some metals' were off by as large a share or more. A small shift whose initial- and final-state parts nearly cancel can be off by a larger one. A member with unlike atoms of an element gives the sort that its note names. Unless the quantity names an element, that atom can be of another element from one member to the next, as the one that binds comes first. Outside metals each face has its own zero, its vacuum level, so a change of binding energy between faces includes that of their potentials, and spectra wouldn't show it as it stands. Members can differ in their site and coverage, and their own records have the known errors."], "members": [{"member": "Si₀.₅Ge₀.₅(100)-(2×1), with one H on each dimer atom", "note": "1s of O in C2H5O2, bonded to H and C; counted from free AcOH's O bonded to H and C", "r²SCAN": -2.48, "HSE06": -2.52, "PBEsol": -2.51}, {"member": "Si₀.₅Ge₀.₅(100), with OH on each dimer's Si and H on its Ge, on alternate sides of the row", "note": "1s of O in C2H4O2, bonded to H and C; counted from free AcOH's O bonded to H and C", "r²SCAN": -2.55, "HSE06": -2.57, "PBEsol": -2.56}], "agreement": {"margin": 0.1, "all methods": {"on_each_member's_sign": {"agree": 2, "disagree": 0}, "on_each_pair's_order": {"agree": 0, "disagree": 0, "too_close_to_tell": 1}}, "HSE06 against r²SCAN": {"on_each_member's_sign": {"agree": 2, "disagree": 0}, "on_each_pair's_order": {"agree": 0, "disagree": 0, "too_close_to_tell": 1}, "mean_difference": -0.03, "mean_absolute_difference_as_percent_of_the_mean_size": 1.2, "mean_absolute_difference_in_changes_between_members_as_percent_of_their_mean_size": null}, "PBEsol against r²SCAN": {"on_each_member's_sign": {"agree": 2, "disagree": 0}, "on_each_pair's_order": {"agree": 0, "disagree": 0, "too_close_to_tell": 1}, "mean_difference": -0.02, "mean_absolute_difference_as_percent_of_the_mean_size": 0.8, "mean_absolute_difference_in_changes_between_members_as_percent_of_their_mean_size": null}}}, {"quantity": "shift from free AcOH's C bonded to 3 H and C, in eV", "methods_and_checks": ["Plane-wave PAW DFT in VASP 6.6.1, as the difference of total energies with and without a core hole, corrected on a surface for the hole's periodic images. Each functional takes the same structure, which r²SCAN+rVV10 in our DFT code relaxed, mostly from a learned potential's proposal. Each element's binding energies are tied to one measured line, so the functionals' agreement on their size shows little, and it's their changes between members that test them. The runs have a frozen core, and on our test molecules r²SCAN's 2p shifts of Al, Si, P and S were on average 6 to 7% larger than all-electron PySCF's, by up to 0.6 eV, and some metals' were off by as large a share or more. A small shift whose initial- and final-state parts nearly cancel can be off by a larger one. A member with unlike atoms of an element gives the sort that its note names. Unless the quantity names an element, that atom can be of another element from one member to the next, as the one that binds comes first. Outside metals each face has its own zero, its vacuum level, so a change of binding energy between faces includes that of their potentials, and spectra wouldn't show it as it stands. Members can differ in their site and coverage, and their own records have the known errors."], "members": [{"member": "Si₀.₅Ge₀.₅(100)-(2×1), with one H on each dimer atom", "note": "1s of C in C2H5O2, bonded to 3 H and C; counted from free AcOH's C bonded to 3 H and C", "r²SCAN": -1.64, "HSE06": -1.67, "PBEsol": -1.64}, {"member": "Si₀.₅Ge₀.₅(100), with OH on each dimer's Si and H on its Ge, on alternate sides of the row", "note": "1s of C in C2H4O2, bonded to 3 H and C; counted from free AcOH's C bonded to 3 H and C", "r²SCAN": -2.18, "HSE06": -2.2, "PBEsol": -2.18}], "agreement": {"margin": 0.1, "all methods": {"on_each_member's_sign": {"agree": 2, "disagree": 0}, "on_each_pair's_order": {"agree": 1, "disagree": 0}}, "HSE06 against r²SCAN": {"on_each_member's_sign": {"agree": 2, "disagree": 0}, "on_each_pair's_order": {"agree": 1, "disagree": 0}, "mean_difference": -0.025, "mean_absolute_difference_as_percent_of_the_mean_size": 1.3, "mean_absolute_difference_in_changes_between_members_as_percent_of_their_mean_size": 1.9}, "PBEsol against r²SCAN": {"on_each_member's_sign": {"agree": 2, "disagree": 0}, "on_each_pair's_order": {"agree": 1, "disagree": 0}, "mean_difference": 0.0, "mean_absolute_difference_as_percent_of_the_mean_size": 0.0, "mean_absolute_difference_in_changes_between_members_as_percent_of_their_mean_size": 0.0}}}, {"quantity": "shift from the substrate's own line, of a surface atom that the species has changed, in eV", "methods_and_checks": ["Plane-wave PAW DFT in VASP 6.6.1, as the difference of total energies with and without a core hole, corrected on a surface for the hole's periodic images. Each functional takes the same structure, which r²SCAN+rVV10 in our DFT code relaxed, mostly from a learned potential's proposal. Each element's binding energies are tied to one measured line, so the functionals' agreement on their size shows little, and it's their changes between members that test them. The runs have a frozen core, and on our test molecules r²SCAN's 2p shifts of Al, Si, P and S were on average 6 to 7% larger than all-electron PySCF's, by up to 0.6 eV, and some metals' were off by as large a share or more. A small shift whose initial- and final-state parts nearly cancel can be off by a larger one. A member with unlike atoms of an element gives the sort that its note names. Unless the quantity names an element, that atom can be of another element from one member to the next, as the one that binds comes first. Outside metals each face has its own zero, its vacuum level, so a change of binding energy between faces includes that of their potentials, and spectra wouldn't show it as it stands. Members can differ in their site and coverage, and their own records have the known errors."], "members": [{"member": "Si₀.₅Ge₀.₅(100)-(2×1), with one H on each dimer atom", "note": "2p3/2 of surface Si bonded to Si and 2 Ge, and to O of the species", "r²SCAN": 0.82, "HSE06": 0.83, "PBEsol": 0.73}, {"member": "Si₀.₅Ge₀.₅(100), with OH on each dimer's Si and H on its Ge, on alternate sides of the row", "note": "2p3/2 of surface Si bonded to O, Si and Ge, and to O of the species", "r²SCAN": 1.65, "HSE06": 1.63, "PBEsol": 1.47}], "agreement": {"margin": 0.1, "all methods": {"on_each_member's_sign": {"agree": 2, "disagree": 0}, "on_each_pair's_order": {"agree": 1, "disagree": 0}}, "HSE06 against r²SCAN": {"on_each_member's_sign": {"agree": 2, "disagree": 0}, "on_each_pair's_order": {"agree": 1, "disagree": 0}, "mean_difference": -0.005, "mean_absolute_difference_as_percent_of_the_mean_size": 1.2, "mean_absolute_difference_in_changes_between_members_as_percent_of_their_mean_size": 3.6}, "PBEsol against r²SCAN": {"on_each_member's_sign": {"agree": 2, "disagree": 0}, "on_each_pair's_order": {"agree": 1, "disagree": 0}, "mean_difference": -0.135, "mean_absolute_difference_as_percent_of_the_mean_size": 10.9, "mean_absolute_difference_in_changes_between_members_as_percent_of_their_mean_size": 10.8}}}]}